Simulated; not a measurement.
{"formula": "Ti3Nb2Mo3", "space_group": "Immm", "property": "plasma frequency and Fermi velocity", "method": {"name": "r²SCAN", "program": "The DFT code and BoltzTraP2 26.3.1", "known_error": "In our tests on 28 metals, its plasma frequencies missed the measured ones by 13% in the median and were mostly too high, most of all in the magnets Fe and FeSn, at 1.7 and 2.6 times the measured."}, "notes": ["BoltzTraP2 interpolated the bands from 1855 irreducible k-points. The sums over the Fermi surface are at 300 K, without spin–orbit coupling. The plasma frequency is Drude's, unscreened. All electrons are taken to have one mean free path λ, which isn't calculated. Correlations that make electrons heavier are left out."], "values": {"plasma_frequency_eV": 5.29, "rms_fermi_velocity_1e5_m_per_s": 3.72, "resistivity_times_mean_free_path_1e-16_ohm_m2": 7.02, "lowest_plasma_frequency_eV": 4.85, "highest_plasma_frequency_eV": 6.04, "resistivity_times_mean_free_path_along_best_axis_1e-16_ohm_m2": 5.24, "resistivity_times_mean_free_path_along_worst_axis_1e-16_ohm_m2": 8.63}, "structure": {"cell": {"a": 3.242, "b": 4.705, "c": 17.254}, "sites": [["Ti", "2a", 0, 0, 0], ["Ti", "4j", 0.5, 0, 0.3821], ["Nb", "4i", 0, 0, 0.243], ["Mo", "2c", 0.5, 0.5, 0], ["Mo", "4j", 0.5, 0, 0.1234]], "relaxed_in": "r²SCAN", "starting_structure": "a calculated one from the Alexandria database"}, "ground_state": {"method": "r²SCAN", "program": "dft", "energy_above_hull_meV_per_atom": 60, "magnetic_order": "none"}, "notes_on_the_results": {"notes": ["The plasma frequency is 6.04 eV along a, 4.87 along b and 4.85 along c, with a root mean square of 5.29. On their own k-mesh, these sums have 1.27 states per eV and atom at the Fermi level.", "The resistivity times λ is 5.24 × 10⁻¹⁶ Ω m² along a, 8.28 along b and 8.63 along c, with a harmonic mean of 7.02."]}, "run_times": {"this_property": ["r²SCAN single point with band energies (8 atoms, 336 k-points, bands at 103 k-points): 20 s on 4 vCPUs (AMD EPYC).", "r²SCAN single point with band energies, 7 runs (8 atoms, 336 k-points): from 6 s (bands at 268 k-points) to 21 s (bands at 928 k-points) on 16 vCPUs (AMD EPYC), summing to 95 s.", "BoltzTraP2, band interpolation and Boltzmann transport, 4 runs (8 atoms, 10 bands): from 7 s (103 irreducible k-points) to 24 s (1,855 irreducible k-points) on 4 vCPUs (Intel Xeon), summing to 46 s.", "Together these used 30 vCPU-minutes."]}}